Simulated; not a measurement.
{"title": "First ligand exchange, on hydroxylated β-Ga₂O₃(010), with 5.8 terminal OH and 5.8 bridging OH per nm²: MoO₂Cl₂ binds at O–H and loses Cl as HCl", "sort": "first ligand exchange", "process": "Steps of this sort occur in a precursor's half-cycle of atomic layer deposition. These molecules and this surface are one of many combinations that were calculated for comparison, and need not be a working process.", "equation": "O–H* + MoO₂Cl₂ → O–MoO₂Cl* + HCl", "notation": "A star marks what is bound to the surface.", "surface": "hydroxylated β-Ga₂O₃(010), with 5.8 terminal OH and 5.8 bridging OH per nm²", "molecules": ["MoO₂Cl₂, dichlorodioxomolybdenum", "HCl, hydrogen chloride"], "series": [{"series": "on several surfaces: MoO₂Cl₂ binds at X–H and loses Cl as HCl", "what_changes": "the surface", "here": "hydroxylated β-Ga₂O₃(010), with 5.8 terminal OH and 5.8 bridging OH per nm²"}], "method": {"slab": "The slab was cut from the bulk crystal, with 6 planes, of which the lowest 2 are held. Water was split on it, at places that were sought with the learned potential PET-MAD and ranked in r²SCAN+rVV10. Its back has the same ending, which is held too. The cell has r²SCAN+rVV10's own lattice constants. For this record DFT relaxed all but the 64 held atoms of the slab's 168 (Ga₄₈H₃₂O₈₈), in a periodic cell of 11.59 by 12.21 Å at 104° (1.37 nm²) that is 27.5 Å high.", "dft": "Plane-wave PAW DFT in our DFT code, with a cutoff of 540 eV (around which the plane waves fade out), the Γ point alone, Gaussian smearing of 0.01 eV and a dipole correction. Each gas is one molecule in a box, at the same cutoff. Structures were converged on r²SCAN+rVV10's own forces, to 0.03 eV/Å unless a doubt says otherwise, by our optimiser, in which a learned potential only chooses the next point. Each energy is then a single point with a search for lower electronic states, magnetic ones included. The values in HSE06-D3(BJ), rev-vdW-DF2, RPBE and ωB97M-V are such single points on r²SCAN+rVV10's structures, and not those methods' own minima or saddles. RPBE has no dispersion term, so can put a state that dispersion binds, as it does a large adsorbed molecule, far too high.", "search": "Paths were searched with the potential PET-MAD (PET-MAD-S 1.6, learned from r²SCAN without spin), with D3(BJ) added. From 32 choices of reacting atoms it relaxed 224 poses with the bonds half made, tried to climb from 37 of them to saddles, and drove the bonds from 20 other starts, and found 14 paths, repeats included. The choices were of these sorts: at an OH bonded to one Ga, with that group's own hydrogen; at an OH bonded to one Ga, with the proton of a neighbour, an OH bonded to one Ga; at an OH bonded to one Ga, with the proton of a neighbour, an OH bonded to two Ga; at an OH bonded to two Ga, with that group's own hydrogen, from a start that also touches an OH bonded to one Ga; at an OH bonded to one Ga, with that group's own hydrogen, from a start that also touches an OH bonded to two Ga. A second learned potential made 192 further searches for saddles and relaxed 200 poses of the adsorbed gas. 7 of the lowest paths were then tried in DFT. The record gives one that runs downhill from the gas if there is one, and otherwise the lowest, preferring those without side reactions. Each saddle has a negative curvature in DFT, and was followed down on both sides. A lower path, or another reaction altogether, may exist. Any barrier between the gas and the path's start wasn't searched for in DFT.", "zero_point_terms": "They are harmonic, from the vibrations of 8 atoms at and around the reacting bonds, with all the others held. Each is for r²SCAN+rVV10's own states, and needn't suit a method whose value is between others.", "warnings": "The optimiser's points go through the program's interface for dynamics, which can warn of a trajectory's energy whenever the search jumps to an unrelated structure. A real change of electronic state at a given structure shows against its single point, and is then listed as a doubt."}, "known_errors": ["This sort of step missed our check against measurements. Against 4 measured apparent activation energies, of silanes with silica's OH and of water with Al–CH₃, with zero-point terms added, r²SCAN+rVV10 was off by 0.27 eV on average (31% of their mean size), and too low in 2. On the same structures the error was 0.26 eV (30%) in HSE06-D3(BJ), 0.28 eV (33%) in rev-vdW-DF2, 0.48 eV (56%) in RPBE. Of 5 differences over 0.3 eV between those cases, r²SCAN+rVV10 had the right sign in 3, and was off by 0.45 eV (55%) on average. One reference was measured in supercritical CO₂, and one is our slope through two measured rates. No barrier of a metal precursor, or on a nitride, was checked. As a rough test of energies, one molecule's ligand exchanges in r²SCAN+rVV10 released this share of a whole cycle's measured heat, which includes the film's condensation: 72% for Al₂O₃.", "In 97 random steps of this kind, searched with one potential, a second search with twice the tries found a path more than 0.1 eV lower, or one with no barrier, in 16, where barriers averaged 0.9 eV. Three slower ones hadn't ended, and neither search can find a mechanism that wasn't among its routes.", "On our structures, mostly of non-metals, VASP's single points repeated 133 of r²SCAN+rVV10's barriers to 0.008 eV on average (1% of their mean size), and 159 reaction energies to 0.012 eV (1%). A finer k-mesh moved such values by under 0.01 eV on average (under 1%), and by 0.17 eV at most.", "Energies are electronic ones, extrapolated to no smearing, with no zero-point, thermal or entropy terms and no spin–orbit coupling. They hold for this slab and coverage, and the slab's size wasn't varied for this case."], "doubts": ["Some of these results are doubtful; see the notes after them."], "reacting_bonds": {"site_and_mechanism": "at an OH bonded to one Ga, with that group's own hydrogen", "bonds_to_form": ["H161–Cl172", "Mo169–O155"], "bonds_to_break": ["O155–H161"], "bonds_free_to_break_or_stay": ["Mo169–Cl172"]}, "outcome": "One saddle was found on the path.", "values": [{"quantity": "barrier", "definition": "The energy of the saddle less that of the adsorbed complex. The path itself starts 0.71 eV above the latter, and no barrier between those two was calculated.", "eV": {"r²SCAN+rVV10": 0.92, "HSE06-D3(BJ)": 1.06, "rev-vdW-DF2": 0.86, "RPBE": 0.95, "ωB97M-V": 1.25}, "agreement": "The slab's 4 methods with dispersion span 0.39 eV, or 42% of r²SCAN+rVV10's value.", "zero_point_term_to_add_eV": {"r²SCAN+rVV10": -0.11}}, {"quantity": "saddle's energy from the gas", "definition": "The energy of the saddle less that of the reactants apart. It's negative where the saddle lies below the gas's level.", "eV": {"r²SCAN+rVV10": -0.72, "HSE06-D3(BJ)": -0.69, "rev-vdW-DF2": -0.45, "RPBE": 0.83, "ωB97M-V": -0.5}, "agreement": "The slab's 4 methods with dispersion agree on the sign, and span 0.27 eV, or 38% of r²SCAN+rVV10's value. RPBE, without dispersion, has the opposite sign to r²SCAN+rVV10.", "zero_point_term_to_add_eV": {"r²SCAN+rVV10": -0.09}}, {"quantity": "reverse barrier", "definition": "The energy of the saddle less that of the path's end.", "eV": {"r²SCAN+rVV10": 0.63, "HSE06-D3(BJ)": 0.67, "rev-vdW-DF2": 0.59, "RPBE": 0.5, "ωB97M-V": 0.78}, "agreement": "The slab's 4 methods with dispersion span 0.19 eV, or 30% of r²SCAN+rVV10's value.", "zero_point_term_to_add_eV": {"r²SCAN+rVV10": -0.02}}, {"quantity": "adsorption energy", "definition": "The energy of the adsorbed complex less that of the reactants apart. It's negative where the gas binds, before it reacts. Only places near the reacting sites were searched.", "eV": {"r²SCAN+rVV10": -1.64, "HSE06-D3(BJ)": -1.75, "rev-vdW-DF2": -1.31, "RPBE": -0.12, "ωB97M-V": -1.75}, "agreement": "The slab's 4 methods with dispersion agree on the sign, and span 0.44 eV, or 27% of r²SCAN+rVV10's value. RPBE, without dispersion, has the same sign as r²SCAN+rVV10.", "zero_point_term_to_add_eV": {"r²SCAN+rVV10": 0.02}}, {"quantity": "reaction energy", "definition": "The energy of the products apart less that of the reactants apart. It's negative where the step releases energy. The surface after was relaxed from this path's end, and may not be in its lowest form.", "eV": {"r²SCAN+rVV10": -0.94, "HSE06-D3(BJ)": -0.98, "rev-vdW-DF2": -0.73, "RPBE": 0.17, "ωB97M-V": -0.88}, "agreement": "The slab's 4 methods with dispersion agree on the sign, and span 0.25 eV, or 27% of r²SCAN+rVV10's value. RPBE, without dispersion, has the opposite sign to r²SCAN+rVV10.", "zero_point_term_to_add_eV": {"r²SCAN+rVV10": -0.11}}, {"quantity": "reaction energy to the lowest product found", "definition": "The same equation's energy, to the lowest product of a separate search over sites and conformers, which a learned potential proposed and DFT relaxed. No path to that product was calculated. This case's series take this value. Its route or site, before it relaxed: at an OH bonded to two Ga, with that group's own hydrogen, from a start that also touches an OH bonded to one Ga. In it O135 is bonded to Ga109, Mo169 and Ga127; O155 is bonded to H161, Ga127 and Mo169; Mo169 is bonded to O171, O170, O135, O153, Cl172 and O155.", "eV": {"r²SCAN+rVV10": -1.22, "HSE06-D3(BJ)": -1.19, "rev-vdW-DF2": -0.89, "RPBE": 0.14, "ωB97M-V": -1.28}, "agreement": "The slab's 4 methods with dispersion agree on the sign, and span 0.39 eV, or 32% of r²SCAN+rVV10's value. RPBE, without dispersion, has the opposite sign to r²SCAN+rVV10."}, {"quantity": "reaction energy before anything leaves", "definition": "The energy of the path's end less that of the reactants apart.", "eV": {"r²SCAN+rVV10": -1.34, "HSE06-D3(BJ)": -1.37, "rev-vdW-DF2": -1.04, "RPBE": 0.33, "ωB97M-V": -1.27}, "agreement": "The slab's 4 methods with dispersion agree on the sign, and span 0.33 eV, or 25% of r²SCAN+rVV10's value. RPBE, without dispersion, has the opposite sign to r²SCAN+rVV10.", "zero_point_term_to_add_eV": {"r²SCAN+rVV10": -0.07}}, {"quantity": "desorption energy of what leaves", "definition": "The energy of the products apart less that of the path's end. It includes the surface's relaxation afterwards, and no barrier to it was searched for.", "eV": {"r²SCAN+rVV10": 0.41, "HSE06-D3(BJ)": 0.38, "rev-vdW-DF2": 0.31, "RPBE": -0.16, "ωB97M-V": 0.4}, "agreement": "The slab's 4 methods with dispersion agree on the sign, and span 0.10 eV, or 24% of r²SCAN+rVV10's value. RPBE, without dispersion, has the opposite sign to r²SCAN+rVV10.", "zero_point_term_to_add_eV": {"r²SCAN+rVV10": -0.04}}], "rate_constants": {"about": "log₁₀ of rates in s⁻¹ over one saddle at one site, by harmonic transition-state theory. Each takes its method's energies, and r²SCAN+rVV10's quantum vibrations of the atoms that the zero-point terms cover, with those under 50 cm⁻¹ raised to that. The spread is that of the methods with dispersion. It isn't the whole error, since tunnelling, other paths, anharmonic motion and the other atoms' entropy are left out. None is given where a barrier is too low for the theory, or from a molecule that the method binds by under 3kT. They haven't been checked against measurements, and aren't rates of growth or etching.", "tables": [{"of": "From the gas over the saddle. It's for a free site and an ideal gas at 1 Torr, and holds while adsorbed molecules mostly desorb again. None is given where they would mostly fill the site.", "rates": [{"celsius": 300, "log10_per_second": {"r²SCAN+rVV10": null, "HSE06-D3(BJ)": null, "rev-vdW-DF2": 4.2, "RPBE": -7.1, "ωB97M-V": null}}, {"celsius": 400, "log10_per_second": {"r²SCAN+rVV10": null, "HSE06-D3(BJ)": null, "rev-vdW-DF2": 3.6, "RPBE": -6.0, "ωB97M-V": 3.9}}]}, {"of": "From the adsorbed complex over the saddle. The molecule can desorb instead, so this doesn't rank gases by how readily they react.", "rates": [{"celsius": 100, "log10_per_second": {"r²SCAN+rVV10": 1.7, "HSE06-D3(BJ)": -0.1, "rev-vdW-DF2": 2.6, "RPBE": null, "ωB97M-V": -2.7}, "spread_in_decades": 5.3}, {"celsius": 200, "log10_per_second": {"r²SCAN+rVV10": 4.0, "HSE06-D3(BJ)": 2.6, "rev-vdW-DF2": 4.7, "RPBE": null, "ωB97M-V": 0.5}, "spread_in_decades": 4.2}, {"celsius": 300, "log10_per_second": {"r²SCAN+rVV10": 5.5, "HSE06-D3(BJ)": 4.3, "rev-vdW-DF2": 6.1, "RPBE": null, "ωB97M-V": 2.7}, "spread_in_decades": 3.4}, {"celsius": 400, "log10_per_second": {"r²SCAN+rVV10": 6.6, "HSE06-D3(BJ)": 5.6, "rev-vdW-DF2": 7.0, "RPBE": null, "ωB97M-V": 4.1}, "spread_in_decades": 2.9}]}, {"of": "Backwards from the path's end over the saddle. The molecule can desorb instead, so this doesn't rank gases by how readily they react.", "rates": [{"celsius": 100, "log10_per_second": {"r²SCAN+rVV10": 3.5, "HSE06-D3(BJ)": 2.9, "rev-vdW-DF2": 4.0, "RPBE": null, "ωB97M-V": 1.5}, "spread_in_decades": 2.5}, {"celsius": 200, "log10_per_second": {"r²SCAN+rVV10": 5.2, "HSE06-D3(BJ)": 4.7, "rev-vdW-DF2": 5.6, "RPBE": null, "ωB97M-V": 3.6}, "spread_in_decades": 2.0}, {"celsius": 300, "log10_per_second": {"r²SCAN+rVV10": 6.2, "HSE06-D3(BJ)": 5.8, "rev-vdW-DF2": 6.6, "RPBE": null, "ωB97M-V": 4.9}, "spread_in_decades": 1.7}, {"celsius": 400, "log10_per_second": {"r²SCAN+rVV10": 7.0, "HSE06-D3(BJ)": 6.7, "rev-vdW-DF2": 7.3, "RPBE": null, "ωB97M-V": 5.9}, "spread_in_decades": 1.4}]}]}, "states": {"about": "All of these are r²SCAN+rVV10's, unless a key names another method. An atom's number is its place in the cell, and a bonded neighbour is any atom within about 1.3 times the sum of the covalent radii, which at a saddle can be a mere contact. Energies count from the surface before the step, with any arriving gas far away. An imaginary wavenumber is from DFT's curvature along a direction that the optimiser's model gave, so its size is a lower limit. Stiff vibrations are the harmonic ones above 1300 cm⁻¹, of the atoms around the reacting bonds alone. A slab's gap and edges are those of the whole thin slab at its k-points, surface states and underside included, so they aren't the material's own. Where a molecule has no bound empty level, its LUMO is a state of its box. The dipole is the whole cell's, and is positive where its positive end is on top.", "in_order": [{"state": "the surface before the step", "is": "a minimum", "lengths_Å": {"O155–H161": 0.96}, "stiff_vibrations_per_cm": [3828], "bonded_neighbours_Å": {"O155": "H161 0.96, Ga127 1.86", "H161": "O155 0.96"}, "bader_charges_e": {"O155": -1.25, "H161": 0.57}, "gap_eV": {"r²SCAN+rVV10": 3.46, "HSE06-D3(BJ)": 4.69}, "band_edges_from_the_vacuum_eV": {"r²SCAN+rVV10": {"highest_filled": -6.92, "lowest_empty": -3.46}, "HSE06-D3(BJ)": {"highest_filled": -7.78, "lowest_empty": -3.09}}, "dipole_e_Å": -0.04}, {"state": "the arriving gas", "is": "a molecule of MoO₂Cl₂", "lengths_Å": {"Mo169–Cl172": 2.25}, "bonded_neighbours_Å": {"Mo169": "O170 1.68, O171 1.68, Cl173 2.25, Cl172 2.25", "Cl172": "Mo169 2.25"}, "bader_charges_e": {"Mo169": 2.46, "Cl172": -0.48}, "homo_lumo_gap_eV": {"r²SCAN+rVV10": 4.18, "HSE06-D3(BJ)": 5.28}}, {"state": "the adsorbed complex", "is": "a minimum off the path, the lowest that was found with the gas whole, which may lie at another site", "energy_eV": -1.64, "lengths_Å": {"Mo169–Cl172": 2.42, "Mo169–O157": 2.25, "Mo169–O160": 2.26}, "stiff_vibrations_per_cm": [3749], "bonded_neighbours_Å": {"O157": "H163 0.99, Ga141 1.81, Mo169 2.25", "O160": "H165 0.99, Ga144 1.82, Mo169 2.26", "Mo169": "O170 1.68, O171 1.68, O157 2.25, O160 2.26, Cl172 2.42, Cl173 2.42", "Cl172": "Mo169 2.42"}, "bader_charges_e": {"O157": -1.3, "O160": -1.3, "Mo169": 2.61, "Cl172": -0.6, "sum over the atoms from the gas": -0.09}, "gap_eV": {"r²SCAN+rVV10": 3.49, "HSE06-D3(BJ)": 4.54}, "dipole_e_Å": -0.97, "other_bonds_since_the_reactants": "O157–Mo169 and O160–Mo169 formed"}, {"state": "the path's start", "is": "a minimum", "energy_eV": -0.93, "lengths_Å": {"H161–Cl172": 2.14, "Mo169–O155": 2.11, "O155–H161": 0.98, "Mo169–Cl172": 2.5}, "other_bonds_since_the_reactants": "Ga128–O171 formed"}, {"state": "the saddle", "is": "a saddle", "energy_eV": -0.72, "lengths_Å": {"H161–Cl172": 1.62, "Mo169–O155": 1.93, "O155–H161": 1.14, "Mo169–Cl172": 3.0}, "angles_deg": {"O155–H161–Cl172": 156, "Mo169–Cl172–H161": 49, "H161–O155–Mo169": 93, "Cl172–Mo169–O155": 62}, "imaginary_wavenumber_per_cm": 212, "stiff_vibrations_per_cm": [1473], "bonded_neighbours_Å": {"O155": "H161 1.14, Mo169 1.93, Ga127 1.98", "H161": "O155 1.14, Cl172 1.62", "Mo169": "O170 1.68, O171 1.71, O155 1.93, Cl173 2.23", "Cl172": "H161 1.62"}, "bader_charges_e": {"O155": -1.19, "H161": 0.55, "Mo169": 2.6, "Cl172": -0.66}, "gap_eV": {"r²SCAN+rVV10": 2.73, "HSE06-D3(BJ)": 3.7}, "dipole_e_Å": -0.62, "other_bonds_since_the_reactants": "Ga128–O171 formed"}, {"state": "the path's end", "is": "a minimum", "energy_eV": -1.34, "lengths_Å": {"H161–Cl172": 1.29, "Mo169–O155": 1.78, "O155–H161": 2.85, "Mo169–Cl172": 4.39}, "stiff_vibrations_per_cm": [2844], "bonded_neighbours_Å": {"O155": "Mo169 1.78, Ga127 1.93", "H161": "Cl172 1.29", "Mo169": "O170 1.70, O171 1.74, O155 1.78, Cl173 2.25", "Cl172": "H161 1.29"}, "bader_charges_e": {"O155": -1.08, "H161": 0.34, "Mo169": 2.63, "Cl172": -0.32}, "gap_eV": {"r²SCAN+rVV10": 3.48, "HSE06-D3(BJ)": 4.66}, "dipole_e_Å": -0.3, "other_bonds_since_the_reactants": "Ga128–O171 formed"}, {"state": "the surface after the step", "is": "a minimum", "lengths_Å": {"Mo169–O155": 1.78}, "bonded_neighbours_Å": {"O155": "Mo169 1.78, Ga127 1.92", "Mo169": "O170 1.70, O171 1.74, O155 1.78, Cl173 2.25"}, "bader_charges_e": {"O155": -1.08, "Mo169": 2.63}, "gap_eV": {"r²SCAN+rVV10": 3.45, "HSE06-D3(BJ)": 4.62}, "band_edges_from_the_vacuum_eV": {"r²SCAN+rVV10": {"highest_filled": -7.21, "lowest_empty": -3.76}, "HSE06-D3(BJ)": {"highest_filled": -8.06, "lowest_empty": -3.44}}, "dipole_e_Å": -0.27, "other_bonds_since_the_reactants": "Ga128–O171 formed"}, {"state": "the leaving gas", "is": "a molecule of HCl", "lengths_Å": {"H161–Cl172": 1.28}, "stiff_vibrations_per_cm": [2973], "bonded_neighbours_Å": {"H161": "Cl172 1.28", "Cl172": "H161 1.28"}, "bader_charges_e": {"H161": 0.29, "Cl172": -0.29}, "homo_lumo_gap_eV": {"r²SCAN+rVV10": 7.77, "HSE06-D3(BJ)": 8.29}}]}, "structures": {"about": "Positions in Å of the reacting groups and the atoms that hold them, with the vacuum along +z. The slab is periodic in its plane, so two bonded atoms may be printed a cell apart. The minima and saddles are r²SCAN+rVV10's.", "the path's start": "Ga127 5.47 7.87 15.49; Ga128 -0.16 7.85 15.64; O155 4.33 7.84 17.13; H161 4.97 7.64 17.84; Mo169 2.64 7.03 18.11; O170 1.96 5.50 18.19; O171 1.60 7.85 17.01; Cl172 4.63 6.16 19.35; Cl173 2.02 8.13 19.97", "the saddle": "Ga127 5.52 7.86 15.48; Ga128 -0.20 7.85 15.65; O155 4.43 7.75 17.13; H161 5.07 7.25 17.93; Mo169 2.78 7.25 17.99; O170 2.39 5.65 18.33; O171 1.47 7.85 17.06; Cl172 5.35 6.32 19.23; Cl173 2.57 8.44 19.87", "the path's end": "Ga127 5.55 7.85 15.50; Ga128 -0.19 7.86 15.68; O155 4.33 7.83 16.99; H161 6.44 9.43 18.05; Mo169 2.84 7.54 17.91; O170 2.86 5.98 18.57; O171 1.34 7.79 17.07; Cl172 7.12 8.38 18.36; Cl173 2.87 9.00 19.62"}, "notes_on_the_results": {"doubts": ["The path's start lies 0.71 eV above the adsorbed complex. No path up to it was converged, so a higher saddle may lie there. Or a much easier way may start from that complex.", "The program warned of the lowest product in HSE06-D3(BJ) (dispersion reference change)."]}, "run_times": ["search for the step's paths with the learned potential PET-MAD and D3(BJ) (173 atoms): 7,779 s on 16 vCPUs (AMD EPYC).", "first guesses at the step's saddles with the learned potential PET-MAD and D3(BJ) (173 atoms): 303 s on 16 vCPUs (Intel Xeon).", "searches for saddles and their ends with a learned potential, and not DFT, 3 runs (173 atoms): 45 to 526 s each on one shared H100.", "turning groups about their bonds, with no energies: 4 s on 4 vCPUs (Intel Xeon).", "relaxations with a learned potential, and not DFT, 2 runs (171 to 173 atoms): 43 to 48 s each on one shared H100.", "checks of the proposed structures with the learned potential PET-MAD and D3(BJ), 2 runs (173 atoms): 78 to 380 s each on 8 vCPUs (Intel Xeon).", "r²SCAN+rVV10 relaxation in our DFT code, with the learned potential PET-MAD choosing the steps, 10 runs (168 to 173 atoms): 39 to 583 s each on 16 vCPUs (AMD EPYC, Intel Xeon).", "r²SCAN+rVV10 single point in our DFT code, with a search for lower electronic states, 13 runs (168 to 173 atoms): 55 to 208 s each on 16 vCPUs (AMD EPYC, Intel Xeon).", "r²SCAN+rVV10 relaxation of a molecule in our DFT code, with the learned potential PET-MAD choosing the steps, 2 runs (2 to 5 atoms): 17 to 23 s each on 8 vCPUs (AMD EPYC, Intel Xeon).", "r²SCAN+rVV10 single point of a molecule in our DFT code, with a search for lower electronic states, 2 runs (2 to 5 atoms): 25 s each on 8 vCPUs (AMD EPYC, Intel Xeon).", "r²SCAN+rVV10 search for saddles and their ends in our DFT code, with the learned potential PET-MAD choosing the steps (173 atoms): 2,339 s on 16 vCPUs (AMD EPYC).", "search for the lowest product with the learned potential PET-MAD and D3(BJ) (173 atoms): 378 s on 16 vCPUs (Intel Xeon).", "rev-vdW-DF2 single point in our DFT code, with a search for lower electronic states, 2 runs (168 to 171 atoms): 60 to 82 s each on 16 vCPUs (AMD EPYC).", "RPBE single point in our DFT code, with a search for lower electronic states, 2 runs (168 to 171 atoms): 49 to 50 s each on 16 vCPUs (AMD EPYC, Intel Xeon).", "HSE06-D3(BJ) single point in our DFT code, with a search for lower electronic states, 2 runs (168 to 171 atoms): 15 to 18 s each on one H200.", "ωB97M-V single point in our DFT code, with a search for lower electronic states, 2 runs (168 to 171 atoms): 33 s each on one H200.", "rev-vdW-DF2 single point of a molecule in our DFT code, with a search for lower electronic states, 2 runs (2 to 5 atoms): 15 to 18 s each on 8 vCPUs (AMD EPYC).", "RPBE single point of a molecule in our DFT code, with a search for lower electronic states, 2 runs (2 to 5 atoms): 8 to 9 s each on 8 vCPUs (AMD EPYC).", "HSE06-D3(BJ) single point of a molecule in our DFT code, with a search for lower electronic states, 2 runs (2 to 5 atoms): 19 to 28 s each on 8 vCPUs (AMD EPYC, Intel Xeon).", "ωB97M-V single point of a molecule in our DFT code, with a search for lower electronic states, 2 runs (2 to 5 atoms): 38 to 39 s each on 8 vCPUs (AMD EPYC).", "rev-vdW-DF2 single points on 4 structures in our DFT code, with a search for lower electronic states (173 atoms): 428 s on 16 vCPUs (AMD EPYC).", "RPBE single points on 4 structures in our DFT code, with a search for lower electronic states (173 atoms): 209 s on 16 vCPUs (AMD EPYC).", "HSE06-D3(BJ) single points on 4 structures in our DFT code, with a search for lower electronic states (173 atoms): 75 s on one H200.", "ωB97M-V single points on 4 structures in our DFT code, with a search for lower electronic states (173 atoms): 134 s on one H200.", "r²SCAN+rVV10 force constants by finite differences in our DFT code, 5 runs (168 to 173 atoms): 249 to 2,165 s each on 16 vCPUs (AMD EPYC, Intel Xeon).", "r²SCAN+rVV10 force constants by finite differences in our DFT code, 2 runs (2 to 5 atoms): 35 to 70 s each on 8 vCPUs (AMD EPYC)."]}